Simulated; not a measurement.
{"formula": "ZrPdAl", "space_group": "P-62m", "property": "electric field gradients and quadrupole couplings", "method": {"name": "r²SCAN", "program": "our DFT code", "known_error": "In our tests on 74 crystals, 83 quadrupole couplings of various elements lay typically 10% from the measured ones, and within 25% four times in five, though small ones can be far off."}, "notes": ["The gradients are for atoms at rest. Vzz is the tensor's principal value of largest size. A coupling is the size of eQVzz/h, for the isotope's tabulated quadrupole moment Q (Stone, IAEA, INDC(NDS)-0833, 2021). A site's number counts its element's sites in the structure's order."], "caution": "Some of these results are doubtful; see the notes after them.", "structure": {"cell": {"a": 7.175, "c": 3.572}, "sites": [["Zr", "3f", 0.4045, 0, 0], ["Pd", "1a", 0, 0, 0], ["Pd", "2d", "1/3", "2/3", 0.5], ["Al", "3g", 0.7443, 0, 0.5]], "relaxed_in": "r²SCAN", "starting_structure": "a calculated one from the Alexandria database"}, "values": {"sites": {"Zr": {"Vzz_1e21_V_per_m2": 3.22, "asymmetry": 0.39, "isotope": "91Zr", "quadrupole_coupling_size_MHz": 13.7, "highest_NQR_line_MHz": 4.0}, "Pd1": {"Vzz_1e21_V_per_m2": 6.99, "asymmetry": 0.0, "isotope": "105Pd", "quadrupole_coupling_size_MHz": 112, "highest_NQR_line_MHz": 33.5}, "Pd2": {"Vzz_1e21_V_per_m2": 12.2, "asymmetry": 0.0, "isotope": "105Pd", "quadrupole_coupling_size_MHz": 195, "highest_NQR_line_MHz": 58.4}, "Al": {"Vzz_1e21_V_per_m2": 0.81, "asymmetry": 0.7, "Vzz_axis": "along c", "isotope": "27Al", "quadrupole_coupling_size_MHz": 2.88, "highest_NQR_line_MHz": 0.801}}}, "ground_state": {"method": "r²SCAN", "program": "our DFT code", "energy_above_hull_meV_per_atom": 0, "magnetic_order": "none"}, "notes_on_the_results": {"notes": ["By Löwdin's projections, Al's p orbital along the axis of Vzz holds 0.80 electrons, and the two across it 0.87 each on average. These counts move charge from anions to cations, so they compare only between sites with like neighbours, and to about 0.03 electron. In our tests an imbalance of under 0.2 electron followed the gradient poorly.", "The gradient at Pd1 and Pd2 is what is left of large parts that cancel. In our repeats of gradients over 0.3 × 10²¹ V/m² that passed our other checks, our DFT code's and VASP's sizes differed by over a quarter at 3 of 36 sites of Pd and 12 of 55 of Pt.", "At Zr, Pd1 and Pd2, a coarser mesh of k-points may change the gradient by up to a quarter, or by 0.04 × 10²¹ V/m² where it is small."]}, "run_times": {"this_property": ["Our DFT code, r²SCAN single point with electric field gradients (9 atoms, 3,312 k-points): 17 s on 16 vCPUs (AMD EPYC).", "Our DFT code, r²SCAN single point with electric field gradients (9 atoms, 1,458 k-points): 35 s on 4 vCPUs (AMD EPYC).", "Our DFT code, r²SCAN single point (9 atoms, 686 k-points): 25 s on 4 vCPUs (AMD EPYC).", "Together these used 8.5 vCPU-minutes."]}}